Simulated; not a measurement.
{"formula": "IrPd2Pt9", "space_group": "P4/mmm", "property": "optical response and colour of a metal", "method": {"name": "r²SCAN", "program": "dft", "known_error": "In our tests on 21 metals, its reflectance near 633 nm missed the measured one by 4 percentage points in the median, but by 19 to 28 in copper, TiN and AuAl₂, and in an earlier test by 38 in VN."}, "notes": ["The spectrum is that of independent particles, without local fields or spin–orbit coupling. The free electrons' damping isn't calculated, but taken as 0.1 eV. The transitions between bands are smeared by 0.1 eV, and their lifetimes, which would smooth peaks and dips, are left out.", "A reflectance is a flat surface's at normal incidence, and the colour is that of its mirror reflection in daylight. They and ε are means over polarisations. The film is free-standing and has that mean ε, and the sunlight is AM1.5G. The sphere is far smaller than the wavelength, and a value for a range is a mean over photon energy.", "The lowest plasmon is taken as the first energy at which ε₁ rises through zero with an ε₂ under 2, or under 5 if that zero is sharp."], "structure": {"cell": {"a": 3.927, "c": 11.758}, "sites": [["Ir", "1a", 0, 0, 0], ["Pd", "2g", 0, 0, 0.3302], ["Pt", "1c", 0.5, 0.5, 0], ["Pt", "2e", 0, 0.5, 0.5], ["Pt", "2h", 0.5, 0.5, 0.3341], ["Pt", "4i", 0, 0.5, 0.1641]], "relaxed_in": "r²SCAN", "starting_structure": "a calculated one from the Alexandria database"}, "values": {"unscreened_plasma_energy_of_free_electrons_eV": 6.02, "least_unscreened_plasma_energy_over_polarisations_eV": 5.46, "polarisation_of_plasmon_and_onset": "across c", "lowest_plasmon_eV": null, "interband_onset_eV": null, "reflectance_percent": {"450 nm": 73, "550 nm": 77, "633 nm": 79, "650 nm": 79}, "permittivity_at_633_nm": {"ε1": -25, "ε2": 23}, "interband_ε2": {"0.5 eV": 198, "0.75 eV": 86, "1 eV": 55, "1.25 eV": 40, "1.5 eV": 32, "2 eV": 22, "3 eV": 11, "5 eV": 4.5}, "plasmonic_quality_−ε1/ε2_at_633_nm": 1.1, "colour_CIELAB": {"L*": 90, "a*": 0, "b*": 3, "C*": 3}, "sunlight_absorbed_by_an_opaque_piece_percent": 19, "daylight_through_a_10_nm_film_percent": 16, "width_of_hyperbolic_range_eV": 0.0, "absorption_of_a_small_sphere_in_water_um2_per_um3": {"400 to 700 nm": 10, "700 to 1350 nm": 1.8}, "mean_interband_ε2_from_800_to_2500_nm": 70}, "ground_state": {"method": "r²SCAN", "program": "dft", "energy_above_hull_meV_per_atom": 28, "magnetic_order": "none"}, "notes_on_the_results": {"notes": ["The free electrons' plasma energy is 6.02 eV (6.3 across c and 5.5 along c). The plasmon is given for light polarised across c, where the crystal conducts best. That polarisation's ε₁ first rises through zero at 6.49 eV, but with an ε₂ of 3.3 that is too damped to count as a plasmon. With such a loss a zero counts only if its width is under a fifth of its energy, and this one's width is 3.64 eV. That polarisation has no plasmon up to 24 eV.", "For light polarised across c, the ε₂ of the transitions between bands is already over 1 at 0.3 eV, the lowest energy that is looked at, so no onset is given.", "The absorption of a small sphere of it in water has no strong, clear peak between 0.5 and 5 eV, but rises to 119 μm² per μm³ by 5 eV. The sphere's plasmon needs ε₁ near −3.5 and a small ε₂."]}, "run_times": {"this_property": ["r²SCAN single point with independent-particle optics (12 atoms, 324 k-points, 162-point k-mesh for the optics, 226 bands, k·p interpolation between the k-points): 4.3 min on 4 vCPUs (AMD EPYC)."]}}